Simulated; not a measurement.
{"formula": "Pd8ZnAl2", "space_group": "C2/m", "property": "relaxed structure and formation energy", "method": {"name": "r²SCAN", "program": "dft", "known_error": "On alloys and other crystals with few anions or none in our tests, it missed measured formation enthalpies by 0.05 eV per atom and volumes by 1.5% on average. Its competing phases and elements may have used any of our builds. Put on one zero, their energies agreed within 0.13 meV per atom in nine of ten, but about one magnetic run in fifty ended in another state."}, "notes": ["A learned potential took the relaxation's first steps, and DFT finished it. No distortion of lower symmetry was looked for, except any that an order of spins or orbitals brings, so the crystal may be unstable against one.", "The hull is built from a list of measured and predicted phases of these elements, in the same method. Most of those were relaxed by a learned potential and then loosely by DFT, which in a few left the potential's cell as it was.", "In our tests the cohesive energies of 22 transition metals missed by 0.4 eV per atom on average, and a compound carries its elements' errors in proportion.", "The states at the Fermi level are averaged over about 0.1 eV.", "A label such as Pd1 counts that element's sites, in the structure's order.", "The formation energy is relative to fcc Pd (ferromagnetic in r²SCAN, unlike the real metal; the moments lower that metal by about 10 meV per Pd atom), hcp Zn and fcc Al.", "Our list of phases has no other structure of this formula, so none was compared."], "structure": {"cell": {"a": 13.468, "b": 4.071, "c": 6.159, "beta": 108.66}, "sites": [["Pd", "4i", 0.1039, 0, 0.4656], ["Pd", "4i", 0.1753, 0, 0.9313], ["Pd", "4i", 0.3443, 0, 0.7803], ["Pd", "4i", 0.4598, 0, 0.2657], ["Zn", "2a", 0, 0, 0], ["Al", "4i", 0.2831, 0, 0.3421]], "relaxed_in": "r²SCAN", "before_relaxation": {"source": "a calculated one from the Alexandria database", "space_group": "C2/m", "cell": {"a": 13.597, "b": 4.123, "c": 6.209, "beta": 108.91}, "sites": [["Pd", "4i", 0.1042, 0, 0.4652], ["Pd", "4i", 0.1756, 0, 0.9316], ["Pd", "4i", 0.343, 0, 0.7785], ["Pd", "4i", 0.4602, 0, 0.2652], ["Zn", "2a", 0, 0, 0], ["Al", "4i", 0.2843, 0, 0.3411]]}}, "values": {"formation_energy_eV_per_atom": -0.578, "energy_above_hull_meV_per_atom": 27, "cohesive_energy_eV_per_atom": 4.35, "band_gap_eV": 0.0, "states_at_fermi_level_per_eV_per_atom": 0.34, "unenhanced_sommerfeld_coefficient_mJ_per_K2_per_mol_of_atoms": 0.8, "density_g_per_cm3": 10.08, "volume_Å3_per_atom": 14.54, "magnetic_order": "none", "dimensions_of_bonding": 3, "is_polar": false, "nearest_neighbours_Å": {"Pd–Al": 2.48, "Pd–Zn": 2.53}, "neighbours": {"Pd1": "3 Al (2 at 2.59 and 1 at 2.75 Å), 8 Pd at 2.72 to 2.96 Å and 1 Zn at 2.76 Å", "Pd2": "3 Al (1 at 2.48 and 2 at 2.81 Å), 1 Zn at 2.53 Å and 8 Pd at 2.72 to 2.80 Å [cuboctahedron]", "Pd3": "3 Al (1 at 2.56 and 2 at 2.61 Å), 7 Pd at 2.72 to 2.89 Å and 2 Zn at 2.92 Å", "Pd4": "1 Al at 2.57 Å, 9 Pd at 2.74 to 2.92 Å and 2 Zn at 2.77 Å [cuboctahedron]", "Zn": "12 Pd at 2.53 to 2.92 Å [cuboctahedron]", "Al": "10 Pd at 2.48 to 2.81 Å"}, "shortest_distances_of_other_pairs_Å": {"Al–Al": 3.13, "Zn–Al": 3.72}, "lowest_mixture_of_other_formulas": [{"formula": "Pd13Al5", "space_group": "C2/m", "share_of_atoms": 0.545, "formation_energy_eV_per_atom": -0.714, "structure_is_by_analogy": true}, {"formula": "Pd2Zn", "space_group": "Pnma", "share_of_atoms": 0.273, "formation_energy_eV_per_atom": -0.48, "structure_is_from": "the Materials Project"}, {"formula": "Pd5Al", "space_group": "Pnma", "share_of_atoms": 0.182, "formation_energy_eV_per_atom": -0.463, "structure_is_from": "the Materials Project"}], "energy_above_that_mixture_meV_per_atom": 27}, "notes_on_the_results": {"notes": ["No lower state came from starting with parallel spins."]}, "run_times": {"relaxation_and_ground_state": ["The learned potential PET-MAD, first guess at the structure, which DFT may not use (11 atoms): 14 s on 4 vCPUs (AMD EPYC).", "r²SCAN single point, 2 runs (11 atoms): 18 s (225 k-points, light settings) and 26 s (72 k-points, spin-polarised) on 4 vCPUs (Intel Xeon).", "r²SCAN single point, 3 runs (11 atoms): from 6 s (225 k-points, spin-polarised, light settings) to 15 s (576 k-points) on 16 vCPUs, summing to 31 s.", "r²SCAN relaxation (11 atoms, 243 k-points, 6 steps): 23 s on 16 vCPUs (Intel Xeon).", "r²SCAN single point with band energies (11 atoms, 336 k-points, bands at 431 k-points): 23 s on 16 vCPUs (Intel Xeon).", "Together these used 24 vCPU-minutes."]}}